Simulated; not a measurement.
{"formula": "MgBeSi2As4", "space_group": "I-4", "property": "infrared spectrum", "method": {"name": "r²SCAN, from the harmonic vibrations at Γ and the Born charges", "program": "dft", "known_error": "In our tests of r²SCAN on 200 measured infrared and Raman lines of 41 crystals, half of the frequencies were within 1.6% and nine in ten within 7%, soft ones worst, but no intensity was compared with a measurement."}, "notes": ["By symmetry, the optical modes are 3A, seen in Raman spectra alone; and 6B + 6E, seen in both Raman and infrared spectra.", "Only a few kinds of bond are examined in naming a mode's motion, so it may also stretch others.", "The lines are at their harmonic, transverse frequencies. Stability away from Γ wasn't calculated. Intensities are areas, averaged over directions and for a mole of the formula as it's written. A relative one has the largest as 100, and is null where symmetry forbids the line. Brackets give the direction of the field that is absorbed. Only the main shares of the kinetic energy are given.", "The remaining notes are on the crystal's structure and ground state.", "The gap in r²SCAN is typically 20 to 30% too narrow, by our tests."], "structure": {"cell": {"a": 5.576, "c": 10.884}, "sites": [["Mg", "2a", 0, 0, 0], ["Be", "2c", 0, 0.5, 0.25], ["Si", "2b", 0, 0, 0.5], ["Si", "2d", 0, 0.5, 0.75], ["As", "8g", 0.2299, 0.2408, 0.3665]], "relaxed_in": "r²SCAN", "starting_structure": "a calculated one from the Open Quantum Materials Database"}, "values": {"infrared_active_lines": 12, "strongest_line_cm-1": 437, "its_intensity_km_per_mol": 992, "total_intensity_km_per_mol": 2474, "highest_polar_longitudinal_frequency_cm-1": 482, "lines": [{"frequency_cm-1": 100, "symmetry": "E (⊥ c)", "relative_intensity": 0, "raman_active": true, "kinetic_energy": "As 80%"}, {"frequency_cm-1": 136, "symmetry": "B (∥ c)", "relative_intensity": 0, "raman_active": true, "kinetic_energy": "As 67%, Mg 22%"}, {"frequency_cm-1": 149, "symmetry": "E (⊥ c)", "relative_intensity": 0, "raman_active": true, "kinetic_energy": "As 83%"}, {"frequency_cm-1": 160, "symmetry": "B (∥ c)", "relative_intensity": 0, "raman_active": true, "kinetic_energy": "As 81%"}, {"frequency_cm-1": 187, "symmetry": "A", "relative_intensity": null, "raman_active": true, "kinetic_energy": "As 100%"}, {"frequency_cm-1": 202, "symmetry": "A", "relative_intensity": null, "raman_active": true, "kinetic_energy": "As 100%"}, {"frequency_cm-1": 222, "symmetry": "A", "relative_intensity": null, "raman_active": true, "kinetic_energy": "As 100%"}, {"frequency_cm-1": 320, "symmetry": "E (⊥ c)", "relative_intensity": 18, "raman_active": true, "kinetic_energy": "Mg 79%, As 19%"}, {"frequency_cm-1": 330, "symmetry": "B (∥ c)", "relative_intensity": 22, "raman_active": true, "kinetic_energy": "Mg 61%, As 31%"}, {"frequency_cm-1": 345, "symmetry": "B (∥ c)", "relative_intensity": 2, "raman_active": true, "kinetic_energy": "Si 60%, As 23%", "motion": "stretches Si–As"}, {"frequency_cm-1": 367, "symmetry": "E (⊥ c)", "relative_intensity": 21, "raman_active": true, "kinetic_energy": "Si 80%, As 18%", "motion": "stretches Si–As"}, {"frequency_cm-1": 391, "symmetry": "E (⊥ c)", "relative_intensity": 37, "raman_active": true, "kinetic_energy": "Si 79%, As 17%", "motion": "stretches Si–As"}, {"frequency_cm-1": 399, "symmetry": "B (∥ c)", "relative_intensity": 34, "raman_active": true, "kinetic_energy": "Si 79%, As 16%", "motion": "stretches Si–As"}, {"frequency_cm-1": 437, "symmetry": "E (⊥ c)", "relative_intensity": 100, "raman_active": true, "kinetic_energy": "Be 88%", "motion": "stretches Be–As"}, {"frequency_cm-1": 476, "symmetry": "B (∥ c)", "relative_intensity": 14, "raman_active": true, "kinetic_energy": "Be 79%, Si 16%", "motion": "stretches Be–As"}]}, "ground_state": {"method": "r²SCAN", "program": "dft", "energy_above_hull_meV_per_atom": 47, "magnetic_order": "none"}, "notes_on_the_results": {"notes": ["The Born charges, as means over directions and each element's atoms, are 1.75 for Mg, 1.48 for Be, 1.95 for Si and −1.79 for As. A line's dipole needn't follow from the mean Born charges, since their principal values run from 1.02 to 1.71 for Be and from 1.57 to 2.47 for Si."]}, "run_times": {"this_property": ["r²SCAN DFPT Γ-point phonons, permittivity and Born charges with their ground state (8 atoms, 128 k-points, further k-points of its own for the field's response): 50 s on 16 vCPUs (AMD EPYC)."]}}